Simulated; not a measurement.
{"formula": "K2CmF6", "space_group": "Immm", "property": "band gap", "method": {"name": "HSE06, without phonons or spin–orbit coupling, but for the values that name the coupling", "program": "dft", "known_error": "We have no test on such magnets, and in our tests on four magnetic dioxides of actinides HSE06 missed the measured gap by 0.3 eV on average."}, "notes": ["The least direct gap is taken within one spin.", "HSE06's band edges were sought on its k-mesh, at points where the ground state's bands lie at or near their edges, and where its own levels pointed to a narrower gap. So a place that symmetry doesn't fix is usually taken from those bands, and is only rough.", "That is with the moments along c, and is only an estimate, since a magnet's band edges may be other states in the two methods.", "Coordinates of k are in the reciprocal axes of the conventional cell.", "The remaining notes are on the crystal's structure and ground state.", "Nearly all the compounds of Cm from which the hull is built are copies of like elements' compounds, so a missing competing phase is likelier than usual.", "A partly filled 5f shell has several states in r²SCAN, and a calculation can end in one that is up to 0.1 eV per atom above the lowest, with another gap and another ranking of the magnetic orders.", "The ground state's moments on curium are the spins alone, without the orbital moments that spin–orbit coupling brings. The real moments on curium, and their order, may be quite different, or they may vanish.", "r²SCAN puts the filled 5f levels of curium too high and the empty ones too low, so the real gap may be much wider than r²SCAN's, as it was by 1.5 to 2 eV in our tests of three dioxides.", "r²SCAN can choose the wrong magnetic order, or give one to a crystal that really has none."], "caution": "The crystal's structure or ground state is in some doubt; see the notes after the results.", "values": {"band_gap_eV": 2.37, "gap_type": "indirect, but nearly direct", "valence_top_at": "near k = (0, 0.28, 0)", "conduction_bottom_at": "near k = (0, 0.54, 0)", "least_direct_gap_eV": 2.4, "least_direct_gap_at": "near k = (0, 0.45, 0)", "band_gap_with_spin_orbit_eV": 2.34}, "structure": {"cell": {"a": 4.027, "b": 6.062, "c": 12.314}, "sites": [["K", "4i", 0, 0, 0.3328], ["Cm", "2a", 0, 0, 0], ["F", "4h", 0, 0.2963, 0.5], ["F", "8l", 0, 0.2177, 0.1413]], "relaxed_in": "r²SCAN", "starting_structure": "a calculated one, made by putting other elements into a structure from the Materials Project or the Crystallography Open Database, with its cell estimated from like compounds, by learned potentials and a fit to DFT's volumes"}, "ground_state": {"method": "r²SCAN", "program": "dft", "energy_above_hull_meV_per_atom": 0, "band_gap_eV": 0.61, "band_gap_with_spin_orbit_eV": 0.58, "magnetic_order": "ferromagnetic", "kind_of_order_is_decided_in_this_method": false}, "notes_on_the_results": {"notes": ["At their nearest, the two edges' k-points lie 0.27 Å⁻¹ apart.", "Both edges belong to the majority spin.", "The gap with spin–orbit coupling is HSE06's, less the 0.03 eV that the coupling takes from the gap in r²SCAN on this structure.", "The coupling changes the ground state's gap by at most a third, and on average narrows its direct gaps by under a third of the least one, so the bands are taken not to be inverted by it.", "The remaining notes are on the crystal's structure and ground state.", "The magnetic order is undecided, since the lowest states are too close to rank with confidence.", "The gap depends on the order: in r²SCAN and on the same k-points, another state, with opposed spins and no net moment, has a gap that is 0.05 eV wider."]}, "run_times": {"this_property": ["HSE06 single point with band energies, 2 runs (9 atoms, 48 k-points, bands at 5 k-points, spin-polarised): 67 to 84 s each on 16 vCPUs (AMD EPYC).", "PBEsol+U single point, 2 runs (9 atoms, 16 k-points, spin-polarised): 4 to 7 s each on 4 vCPUs.", "PBEsol+U search for the lowest filling of the orbitals (9 atoms, 16 k-points, spin-polarised, light settings): 4 s on 4 vCPUs (AMD EPYC).", "Together these used 41 vCPU-minutes."]}}